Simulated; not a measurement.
{"series": "Binding of C₂H₃N₃, to give Zn(II) with n × 1,2,4-triazole, at a net charge of +2", "what_changes": "the number of ligands, n", "about": "These values are gathered from the members' own records, and the series may have further members that aren't given here. A pair of members is compared in the methods that have both. The methods disagree on it if two put it in opposite orders, each by more than any stated margin, and it's otherwise too close to tell if one is within that margin. Signs are counted likewise. A percentage is null where the mean size is within the margin. Agreement between methods doesn't show that they're right.", "quantities": [{"quantity": "log₁₀ K of binding, with 12 outer waters", "methods_and_checks": ["Single points in def2-TZVPD and SMD water, with any CCSD(T) in a local approximation (DLPNO) and near its basis limit, on B3LYP-D4's structures and vibrations of the lowest forms that a learned potential proposed, at 25 °C. Any CCSD(T) has ωB97M-V's outer waters. All methods share their arrangements, which scatter by about 6 kJ/mol a solute, so small differences between members may be chance. Against 553 binding constants that were measured, or follow from measured constants, ωB97M-V's values with 12 outer waters were 2.5 powers of ten off on average (50% of their mean size), with a mean error of +1.8. The other methods' average misses were: PBE0-D3(BJ) 3.3, r²SCAN-D4 2.9, CCSD(T) 2.5 (on 131). Between like-charged cases that differ only in the ion or the ligand, the 2741 changes were off by 67% of their measured mean size, and 92% of the 1754 of a power of ten or more had the right sign. Within one oxidation state, the 2708 changes were off by 67% of their measured mean size, and 92% of the 1736 of a power of ten or more had the right sign. The check of ωB97M-V, whose marks were 2 powers of ten, 50% and 85%, was missed."], "members": [{"member": "n = 1", "note": "[Zn(H₂O)₆]²⁺ + C₂H₃N₃ ⇌ [Zn(C₂H₃N₃)(H₂O)₅]²⁺ + H₂O.", "ωB97M-V": 3.9, "PBE0-D3(BJ)": 3.3, "r²SCAN-D4": 3.0, "CCSD(T)": 4.0}, {"member": "n = 2", "note": "[Zn(C₂H₃N₃)(H₂O)₅]²⁺ + C₂H₃N₃ ⇌ [Zn(C₂H₃N₃)₂(H₂O)₄]²⁺ + H₂O.", "ωB97M-V": -0.1, "PBE0-D3(BJ)": 0.8, "r²SCAN-D4": 0.8}], "agreement": {"margin": 0.5, "all methods": {"on_each_member's_sign": {"agree": 1, "disagree": 0, "too_close_to_tell": 1}, "on_each_pair's_order": {"agree": 1, "disagree": 0}}, "PBE0-D3(BJ) against ωB97M-V": {"on_each_member's_sign": {"agree": 1, "disagree": 0, "too_close_to_tell": 1}, "on_each_pair's_order": {"agree": 1, "disagree": 0}, "mean_difference": 0.15, "mean_absolute_difference_as_percent_of_the_mean_size": 37.5, "mean_absolute_difference_in_changes_between_members_as_percent_of_their_mean_size": 37.5}, "r²SCAN-D4 against ωB97M-V": {"on_each_member's_sign": {"agree": 1, "disagree": 0, "too_close_to_tell": 1}, "on_each_pair's_order": {"agree": 1, "disagree": 0}, "mean_difference": 0.0, "mean_absolute_difference_as_percent_of_the_mean_size": 45.0, "mean_absolute_difference_in_changes_between_members_as_percent_of_their_mean_size": 45.0}}}, {"quantity": "log₁₀ K of binding, with no outer waters", "methods_and_checks": ["Single points in def2-TZVPD and SMD water, with any CCSD(T) in a local approximation (DLPNO) and near its basis limit, on B3LYP-D4's structures and vibrations of the lowest forms that a learned potential proposed, at 25 °C. Each species' form was chosen by ωB97M-V, allowing for outer waters, and so needn't be its lowest without them, or in another method. Against 553 binding constants that were measured, or follow from measured constants, ωB97M-V's values with no outer waters were 9.3 powers of ten off on average (185% of their mean size), with a mean error of +9.3. The other methods' average misses were: PBE0-D3(BJ) 10.0, r²SCAN-D4 10.1, LC-ωPBE-D3(BJ) 10.4, CCSD(T) 9.1 (on 188). Between like-charged cases that differ only in the ion or the ligand, the 2741 changes were off by 121% of their measured mean size, and 93% of the 1754 of a power of ten or more had the right sign. Within one oxidation state, the 2708 changes were off by 120% of their measured mean size, and 93% of the 1736 of a power of ten or more had the right sign. The check of ωB97M-V, whose marks were 2 powers of ten, 50% and 85%, was missed."], "members": [{"member": "n = 1", "note": "[Zn(H₂O)₆]²⁺ + C₂H₃N₃ ⇌ [Zn(C₂H₃N₃)(H₂O)₅]²⁺ + H₂O.", "ωB97M-V": 1.4, "PBE0-D3(BJ)": 1.8, "r²SCAN-D4": 1.1, "LC-ωPBE-D3(BJ)": 2.4, "CCSD(T)": 1.5}, {"member": "n = 2", "note": "[Zn(C₂H₃N₃)(H₂O)₅]²⁺ + C₂H₃N₃ ⇌ [Zn(C₂H₃N₃)₂(H₂O)₄]²⁺ + H₂O.", "ωB97M-V": -1.3, "PBE0-D3(BJ)": -0.8, "r²SCAN-D4": -1.1, "LC-ωPBE-D3(BJ)": -0.5}], "agreement": {"margin": 0.5, "all methods": {"on_each_member's_sign": {"agree": 1, "disagree": 0, "too_close_to_tell": 1}, "on_each_pair's_order": {"agree": 1, "disagree": 0}}, "PBE0-D3(BJ) against ωB97M-V": {"on_each_member's_sign": {"agree": 2, "disagree": 0}, "on_each_pair's_order": {"agree": 1, "disagree": 0}, "mean_difference": 0.45, "mean_absolute_difference_as_percent_of_the_mean_size": 33.3, "mean_absolute_difference_in_changes_between_members_as_percent_of_their_mean_size": 3.7}, "r²SCAN-D4 against ωB97M-V": {"on_each_member's_sign": {"agree": 2, "disagree": 0}, "on_each_pair's_order": {"agree": 1, "disagree": 0}, "mean_difference": -0.05, "mean_absolute_difference_as_percent_of_the_mean_size": 18.5, "mean_absolute_difference_in_changes_between_members_as_percent_of_their_mean_size": 18.5}, "LC-ωPBE-D3(BJ) against ωB97M-V": {"on_each_member's_sign": {"agree": 1, "disagree": 0, "too_close_to_tell": 1}, "on_each_pair's_order": {"agree": 1, "disagree": 0}, "mean_difference": 0.9, "mean_absolute_difference_as_percent_of_the_mean_size": 66.7, "mean_absolute_difference_in_changes_between_members_as_percent_of_their_mean_size": 7.4}}}, {"quantity": "the product's shortest bond from the centre to that ligand, in Å", "methods_and_checks": ["B3LYP-D4 in C-PCM water, with no outer waters. Each species' form was chosen by ωB97M-V, allowing for outer waters, and so needn't be its lowest without them, or in another method."], "members": [{"member": "n = 1", "note": "In [Zn(C₂H₃N₃)(H₂O)₅]²⁺.", "B3LYP-D4": 2.074}, {"member": "n = 2", "note": "In [Zn(C₂H₃N₃)₂(H₂O)₄]²⁺.", "B3LYP-D4": 2.107}]}]}